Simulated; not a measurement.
{"material": "amorphous Hf₀.₆Al₀.₄O₁.₈ on AlGaAs₂", "family": "amorphous insulators on silicon, germanium and other cubic channels", "design": {"channel": "AlGaAs2", "host": "Hf", "guest": "Al", "share": 0.4, "nitrogen": 0}, "what": "one cell of amorphous Hf₀.₆Al₀.₄O₁.₈", "formula": "Al16Hf24O72", "method": "Quenched from the melt with the learned potential PET-MAD, which also gave the vibrations, and relaxed with its cell in r²SCAN (our DFT code). The gap with vibrations is from one snapshot, so its difference from the gap at rest is noisy. A gap is at Γ. It passes over one filled level for every 20 anions, and up to as many empty ones that are spread over fewer than ten atoms. The optical permittivity is from r²SCAN in VASP.", "check_against_measurements": {"summary": "This method failed its check, against internal photoemission from one group on 12 channels and photoemission from seven groups on silicon. Between channels, a change in the insulator's conduction edge over the channel's valence edge was 0.68 eV off (root mean square), where 0.5 was allowed and predicting no change gives 0.70. A change of insulator was 0.69 eV off for electrons, against 0.64, and 0.87 for holes, against 0.92. Without silica, both were about twice as far off as predicting no change. Against internal photoemission, the conduction edges of insulators other than silica lay 0.5 eV too low on silicon, on average, and 0.5 eV too high on germanium. Barriers for holes were 0.7 eV too high on average, and Al₂O₃'s and HfO₂'s on silicon 0.9 to 2.3 eV too high. Nine of the alloy channels weren't compared, SiGe among them. The channel's gap, which the barrier for electrons subtracts, is unchecked, as are the density, the permittivity and the bonds.", "properties": {}}, "caveats": ["By our own rule, a cell is partly crystallised if its cations' strongest Bragg peak is over half a perfect crystal's. Glassy ones have 0.15 to 0.4 of it, and some lie between.", "The hybrid's gaps of these glasses can miss those of real films by about 2 eV either way. Silica's is 9.9 eV against a measured 8.9 (Afanas'ev and Stesmans, 2000)."], "quench_ps": 13.8, "partly_crystallised": false, "density_g_cm3": 6.816, "optical_permittivity_zz": 3.524, "gap_ev": {"r2scan": 4.64, "hse06": 5.748, "dielectric_dependent_pbe0": 6.827, "dielectric_dependent_pbe0_with_vibrations": 6.62}, "cations": {"Al": {"anions_around": 4.375, "median_bond_angstrom": 1.799}, "Hf": {"anions_around": 6.375, "median_bond_angstrom": 2.113}}, "largest_force_left_ev_angstrom": 0.039, "structure_from_learned_potential": {"lattice_angstrom": [[11.281, 0.0, 0.0], [0.0, 11.281, 0.0], [0.0, 0.0, 11.281]], "sites_fractional": [["O", 0.4282, 0.8471, 0.9732], ["O", 0.3412, 0.6477, 0.8232], ["O", 0.9436, 0.6629, 0.268], ["Hf", 0.5019, 0.3024, 0.313], ["O", 0.3583, 0.407, 0.2616], ["Hf", 0.1701, 0.597, 0.9798], ["Hf", 0.1663, 0.4454, 0.3045], ["O", 0.6357, 0.6431, 0.5725], ["Hf", 0.7495, 0.6644, 0.7341], ["O", 0.7579, 0.5316, 0.3584], ["O", 0.2168, 0.4842, 0.1178], ["O", 0.6598, 0.1193, 0.7907], ["O", 0.746, 0.4861, 0.7861], ["O", 0.2317, 0.2569, 0.9282], ["O", 0.7369, 0.7461, 0.1398], ["Hf", 0.4707, 0.5205, 0.8509], ["Al", 0.9405, 0.0538, 0.9343], ["Hf", 0.2946, 0.8362, 0.8579], ["O", 0.4695, 0.2527, 0.143], ["Hf", 0.0953, 0.3406, 0.84], ["O", 0.8871, 0.6419, 0.6307], ["Al", 0.7038, 0.8689, 0.2343], ["Al", 0.6778, 0.0505, 0.9325], ["Hf", 0.3751, 0.5774, 0.1843], ["O", 0.9446, 0.8243, 0.0712], ["O", 0.991, 0.4105, 0.2591], ["O", 0.6531, 0.9066, 0.8813], ["O", 0.5239, 0.6497, 0.1123], ["Al", 0.9849, 0.0644, 0.4399], ["O", 0.2119, 0.9145, 0.0054], ["O", 0.5274, 0.1097, 0.5982], ["O", 0.6906, 0.7901, 0.3642], ["Al", 0.2632, 0.8476, 0.1366], ["O", 0.099, 0.2658, 0.6658], ["O", 0.9881, 0.3509, 0.9915], ["O", 0.2029, 0.4706, 0.8687], ["Hf", 0.8651, 0.492, 0.9387], ["O", 0.8096, 0.1066, 0.9818], ["Al", 0.9749, 0.7893, 0.9153], ["O", 0.9991, 0.5984, 0.0255], ["O", 0.1368, 0.1024, 0.4813], ["Al", 0.9886, 0.1525, 0.6963], ["O", 0.5361, 0.8813, 0.535], ["O", 0.8039, 0.9882, 0.2327], ["O", 0.8982, 0.4003, 0.4997], ["Hf", 0.5824, 0.786, 0.0048], ["Hf", 0.0871, 0.7299, 0.361], ["Al", 0.4051, 0.0868, 0.4986], ["Al", 0.3962, 0.8394, 0.5967], ["O", 0.1725, 0.2791, 0.1922], ["O", 0.1326, 0.8425, 0.2242], ["O", 0.8543, 0.6851, 0.8785], ["Hf", 0.193, 0.08, 0.9476], ["O", 0.1866, 0.3596, 0.4475], ["Hf", 0.4981, 0.5608, 0.5068], ["Hf", 0.313, 0.3152, 0.0821], ["O", 0.22, 0.9972, 0.7883], ["O", 0.5841, 0.119, 0.032], ["O", 0.9805, 0.9185, 0.3733], ["O", 0.794, 0.544, 0.0963], ["O", 0.4346, 0.4809, 0.6686], ["O", 0.973, 0.4588, 0.7852], ["O", 0.1236, 0.7426, 0.881], ["O", 0.5909, 0.6515, 0.8641], ["Hf", 0.1538, 0.9423, 0.6056], ["Al", 0.8889, 0.6795, 0.122], ["O", 0.7428, 0.3458, 0.9602], ["O", 0.6395, 0.1752, 0.2748], ["O", 0.3817, 0.6833, 0.5581], ["O", 0.4269, 0.1359, 0.3504], ["O", 0.4996, 0.5911, 0.3312], ["Hf", 0.6634, 0.5846, 0.227], ["O", 0.3227, 0.1139, 0.0666], ["Al", 0.6601, 0.7904, 0.5122], ["O", 0.9807, 0.1241, 0.2817], ["Hf", 0.0001, 0.2638, 0.1541], ["O", 0.7215, 0.838, 0.6535], ["O", 0.0392, 0.0795, 0.0608], ["Hf", 0.999, 0.5137, 0.6089], ["O", 0.535, 0.3384, 0.8055], ["O", 0.5865, 0.9171, 0.144], ["O", 0.3364, 0.2129, 0.5763], ["O", 0.9859, 0.0262, 0.6091], ["Hf", 0.9866, 0.9519, 0.2002], ["O", 0.4149, 0.461, 0.0094], ["O", 0.2332, 0.6204, 0.3096], ["Al", 0.8112, 0.2794, 0.5427], ["O", 0.8377, 0.1537, 0.4486], ["Hf", 0.7125, 0.2995, 0.7879], ["O", 0.2527, 0.8001, 0.6816], ["O", 0.0304, 0.1516, 0.8471], ["O", 0.9556, 0.9275, 0.8539], ["O", 0.3185, 0.9614, 0.5311], ["O", 0.0422, 0.56, 0.4303], ["Hf", 0.4622, 0.056, 0.1716], ["Al", 0.9088, 0.5073, 0.3577], ["Hf", 0.4891, 0.2971, 0.6334], ["Al", 0.1881, 0.2393, 0.5368], ["O", 0.3644, 0.923, 0.2192], ["Al", 0.7965, 0.1369, 0.2927], ["O", 0.2823, 0.6997, 0.0834], ["O", 0.1115, 0.803, 0.5157], ["O", 0.8218, 0.2509, 0.1837], ["O", 0.6689, 0.3118, 0.6063], ["O", 0.8592, 0.2365, 0.6897], ["Hf", 0.5986, 0.966, 0.7008], ["Al", 0.2769, 0.6412, 0.6745], ["O", 0.1632, 0.551, 0.6406], ["O", 0.4966, 0.3807, 0.4728], ["Hf", 0.6642, 0.2666, 0.1013], ["O", 0.6119, 0.4091, 0.2039], ["O", 0.4465, 0.89, 0.7421]]}, "structure_after_r2scan": {"lattice_angstrom": [[11.559, 0.064, 0.261], [0.064, 11.053, -0.122], [0.261, -0.122, 11.196]], "sites_fractional": [["O", 0.4307, 0.8536, 0.976], ["O", 0.344, 0.6514, 0.8217], ["O", 0.9346, 0.6699, 0.2718], ["Hf", 0.5025, 0.3128, 0.3065], ["O", 0.3501, 0.4065, 0.2637], ["Hf", 0.1704, 0.5976, 0.9856], ["Hf", 0.1588, 0.4518, 0.3065], ["O", 0.6403, 0.6345, 0.5748], ["Hf", 0.7606, 0.663, 0.728], ["O", 0.7526, 0.5253, 0.3568], ["O", 0.2107, 0.4838, 0.1216], ["O", 0.6585, 0.1161, 0.7839], ["O", 0.7527, 0.4853, 0.7846], ["O", 0.2254, 0.2616, 0.9367], ["O", 0.7357, 0.7483, 0.1308], ["Hf", 0.466, 0.5209, 0.8549], ["Al", 0.9431, 0.0493, 0.9303], ["Hf", 0.3009, 0.8379, 0.86], ["O", 0.47, 0.2496, 0.1416], ["Hf", 0.0981, 0.3434, 0.8441], ["O", 0.8962, 0.6307, 0.6268], ["Al", 0.6991, 0.8691, 0.2329], ["Al", 0.6807, 0.0442, 0.9221], ["Hf", 0.3729, 0.5786, 0.1869], ["O", 0.9412, 0.828, 0.0701], ["O", 0.9886, 0.4162, 0.2597], ["O", 0.6514, 0.898, 0.8728], ["O", 0.5225, 0.6542, 0.1219], ["Al", 0.9877, 0.0633, 0.4434], ["O", 0.2146, 0.9176, 0.0089], ["O", 0.5213, 0.1071, 0.596], ["O", 0.6805, 0.7721, 0.3536], ["Al", 0.26, 0.849, 0.1385], ["O", 0.0949, 0.2747, 0.6638], ["O", 0.9896, 0.355, 0.9951], ["O", 0.2067, 0.4747, 0.8639], ["Hf", 0.8658, 0.4924, 0.9358], ["O", 0.8081, 0.0982, 0.971], ["Al", 0.9807, 0.7806, 0.9146], ["O", 0.9979, 0.6061, 0.0198], ["O", 0.1401, 0.1013, 0.4796], ["Al", 0.9849, 0.1625, 0.6966], ["O", 0.5388, 0.874, 0.5328], ["O", 0.8011, 0.9852, 0.2413], ["O", 0.8969, 0.4023, 0.4957], ["Hf", 0.5787, 0.7847, 0.006], ["Hf", 0.0776, 0.7398, 0.3646], ["Al", 0.405, 0.0898, 0.4946], ["Al", 0.3971, 0.8395, 0.595], ["O", 0.1699, 0.2763, 0.1982], ["O", 0.1261, 0.8427, 0.22], ["O", 0.8565, 0.6847, 0.8742], ["Hf", 0.1903, 0.0825, 0.9506], ["O", 0.1663, 0.3676, 0.4551], ["Hf", 0.5049, 0.5542, 0.5118], ["Hf", 0.3125, 0.311, 0.0888], ["O", 0.2262, 0.0039, 0.791], ["O", 0.5902, 0.1121, 0.031], ["O", 0.9757, 0.9136, 0.3769], ["O", 0.799, 0.543, 0.0998], ["O", 0.4344, 0.4787, 0.6721], ["O", 0.9805, 0.4614, 0.7862], ["O", 0.1318, 0.7427, 0.8849], ["O", 0.5874, 0.6444, 0.8701], ["Hf", 0.1582, 0.9485, 0.6117], ["Al", 0.887, 0.6814, 0.124], ["O", 0.7483, 0.3428, 0.9593], ["O", 0.6455, 0.1878, 0.2816], ["O", 0.3871, 0.6799, 0.5583], ["O", 0.4315, 0.1373, 0.3457], ["O", 0.4982, 0.5749, 0.335], ["Hf", 0.6633, 0.5887, 0.2288], ["O", 0.3233, 0.1161, 0.0616], ["Al", 0.6608, 0.78, 0.5072], ["O", 0.9851, 0.1228, 0.2854], ["Hf", 0.0025, 0.2662, 0.157], ["O", 0.725, 0.8365, 0.6404], ["O", 0.0327, 0.079, 0.0587], ["Hf", 0.0138, 0.4988, 0.6034], ["O", 0.534, 0.3402, 0.8104], ["O", 0.5817, 0.9168, 0.1526], ["O", 0.3336, 0.219, 0.574], ["O", 0.9884, 0.0316, 0.61], ["Hf", 0.9827, 0.9516, 0.2008], ["O", 0.4081, 0.4655, 0.0172], ["O", 0.2278, 0.6277, 0.3096], ["Al", 0.809, 0.2841, 0.543], ["O", 0.8373, 0.1526, 0.4517], ["Hf", 0.7083, 0.3022, 0.7891], ["O", 0.2551, 0.8026, 0.6825], ["O", 0.0289, 0.1543, 0.8447], ["O", 0.9697, 0.92, 0.8485], ["O", 0.3224, 0.9631, 0.5317], ["O", 0.0369, 0.5668, 0.4274], ["Hf", 0.4551, 0.0536, 0.1673], ["Al", 0.9022, 0.5142, 0.3617], ["Hf", 0.4901, 0.2922, 0.6372], ["Al", 0.1894, 0.2414, 0.5342], ["O", 0.3538, 0.9258, 0.223], ["Al", 0.7943, 0.1385, 0.2989], ["O", 0.286, 0.6997, 0.0812], ["O", 0.1165, 0.8115, 0.5173], ["O", 0.8294, 0.2395, 0.1789], ["O", 0.667, 0.3127, 0.6078], ["O", 0.857, 0.2444, 0.6888], ["Hf", 0.5966, 0.9616, 0.6951], ["Al", 0.2793, 0.6402, 0.6751], ["O", 0.1672, 0.5543, 0.6353], ["O", 0.5002, 0.3713, 0.4765], ["Hf", 0.6747, 0.2563, 0.1021], ["O", 0.6134, 0.4096, 0.1922], ["O", 0.4461, 0.8894, 0.7411]]}, "run_times": ["r²SCAN and HSE06 on the channel's crystal in our DFT code (8 atoms): 41 s on 16 vCPUs (AMD EPYC).", "melt, quench and vibrations of the glass with PET-MAD, 6 runs (112 atoms): 1,629 to 2,533 s each on 4 vCPUs (AMD EPYC).", "r²SCAN relaxation of the glass in our DFT code, 6 runs (112 atoms): 223 to 724 s each on 16 vCPUs (AMD EPYC, Intel Xeon).", "levels of the glass in our DFT code, once with HSE06 and twice with dielectric-dependent PBE0, 6 runs (112 atoms): 414 to 774 s each on 16 vCPUs (AMD EPYC, Intel Xeon).", "melt and quench of the insulator on the channel with PET-MAD, 10 runs (240 atoms): 598 to 1,535 s each on 16 vCPUs (AMD EPYC, Intel Xeon).", "r²SCAN relaxation of the stack in our DFT code, 10 runs (240 atoms): 207 to 866 s each on 16 vCPUs (AMD EPYC, Intel Xeon)."]}